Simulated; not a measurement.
{"material": "amorphous Y₀.₇Ga₀.₃O₀.₉₁N₀.₃₉ on 4H-SiC", "family": "amorphous insulators on GaN and silicon carbide", "design": {"channel": "4H-SiC", "host": "Y", "guest": "Ga", "share": 0.3, "nitrogen": 0.3}, "what": "band alignment of amorphous Y₀.₇Ga₀.₃O₀.₉₁N₀.₃₉ on 4H-SiC(0001)", "method": "The line-up is the mean of 10 stacks in r²SCAN, and the insulator's edges are the median of 6 vibrating cells in dielectric-dependent PBE0. All were quenched with the learned potential PET-MAD. The channel's edges are HSE06's, with spin–orbit coupling. The code is our DFT code, but for the channel's lattice and spin–orbit shift and the permittivity, which are VASP's. The interfaces are abrupt, with no interlayer. A stack has a gap if r²SCAN gives it over 0.3 eV at its one k-point. The others are averaged in, and the barriers are unsound if they are the majority. The optical permittivity is from r²SCAN in VASP.", "check_against_measurements": {"summary": "Barriers for holes were compared with 18 photoemission values from three groups, mostly of simple oxides on GaN. A change of insulator within one group's values was 0.63 eV off, against 1.03 eV for predicting no change, but among the metal oxides alone it was hardly better than predicting no change. Barriers for electrons failed the same check (1.6 eV off, no better than no change), and oxynitrides, the interface's own dipole and the other properties are unchecked.", "properties": {"barrier for holes": {"bar": "missed, with an error in a change of 0.63 eV, where 0.5 was allowed and predicting no change gives 1.03", "least_change_taken_as_resolved": "0.65 eV"}}, "failed": {"barrier for electrons": "an error in a change of 1.63 eV, against a bar of 0.50 and 1.60 for predicting no change"}}, "known_limit": "Against 12 measured cases on GaN and SiC, ten of this method's conduction edges were within about 0.8 eV, as often high as low. MgO's was about 3 eV too low, and that of an oxide of Al and Ti 1.5 eV too high. So a change in the barrier for electrons between insulators was no better than predicting none.", "caveats": ["By our own rule, a cell is partly crystallised if its cations' strongest Bragg peak is over half a perfect crystal's. Glassy ones have 0.15 to 0.4 of it, and some lie between.", "The hybrid's gaps of these glasses can miss those of real films by about 2 eV either way. Silica's is 9.9 eV against a measured 8.9 (Afanas'ev and Stesmans, 2000), and MgO's barriers on GaN are 2.3 eV for holes and 0.1 for electrons, against a measured 1.2 and 2.8 (Supardan and colleagues, 2019)."], "percent_of_stacks_with_a_gap": 60.0, "channel_gap_ev": 3.137, "values": {"electron_barrier_ev": -0.15, "hole_barrier_ev": 0.95, "insulator_gap_ev": 3.938, "density_g_cm3": 5.043, "optical_permittivity": 4.396}, "standard_errors_of_sampling": {"electron_barrier_ev": 0.141, "hole_barrier_ev": 0.121, "insulator_gap_ev": 0.068, "density_g_cm3": 0.023, "optical_permittivity": 0.032}, "partly_crystallised_but_counted_with_the_rest": {"stacks": "0 of 10", "cells_of_the_glass": "0 of 6"}, "definitions": "The barrier for holes is the channel's valence edge less the insulator's, and that for electrons is the insulator's conduction edge less the channel's. By our own rule, the glass's valence edge passes over one filled level for every 20 anions, which in oxides usually puts it 0.2 to 0.7 eV under the highest, and with nitrogen can put it further. Its conduction edge passes over up to as many empty levels that are spread over fewer than ten atoms.", "run_times": ["r²SCAN and HSE06 on the channel's crystal in our DFT code (8 atoms): 8 s on 16 vCPUs (Intel Xeon).", "melt, quench and vibrations of the glass with PET-MAD, 6 runs (106 atoms): 894 to 1,851 s each on 4 vCPUs (AMD EPYC, Intel Xeon).", "r²SCAN relaxation of the glass in our DFT code, 6 runs (106 atoms): 203 to 1,067 s each on 16 vCPUs (Intel Xeon).", "levels of the glass in our DFT code, once with HSE06 and twice with dielectric-dependent PBE0, 6 runs (106 atoms): 398 to 721 s each on 16 vCPUs (Intel Xeon).", "melt and quench of the insulator on the channel with PET-MAD, 10 runs (280 atoms): 864 to 1,593 s each on 16 vCPUs (AMD EPYC, Intel Xeon).", "r²SCAN relaxation of the stack in our DFT code, 10 runs (376 atoms): 306 to 758 s each on 16 vCPUs (Intel Xeon)."]}